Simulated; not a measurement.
{"formula": "Sc6NbAl5", "space_group": "Immm", "property": "relaxed structure and formation energy", "method": {"name": "r²SCAN", "program": "dft", "known_error": "On alloys and other crystals with few anions or none in our tests, it missed measured formation enthalpies by 0.05 eV per atom and volumes by 1.5% on average. Its competing phases and elements may have used one too. Put on one zero, their energies agreed within 0.13 meV per atom in nine of ten, but about one magnetic run in fifty ended in another state."}, "notes": ["A learned potential took the relaxation's first steps, and DFT finished it. No distortion of lower symmetry was looked for, except any that an order of spins or orbitals brings, so the crystal may be unstable against one.", "The hull is built from a list of measured and predicted phases of these elements, in the same method. Most of those were relaxed by a learned potential and then loosely by DFT, which in a few left the potential's cell as it was.", "In our tests the cohesive energies of 22 transition metals missed by 0.4 eV per atom on average, and a compound carries its elements' errors in proportion.", "The states at the Fermi level are averaged over about 0.1 eV.", "A label such as Sc1 counts that element's sites, in the structure's order.", "The formation energy is relative to hcp Sc (ferromagnetic in r²SCAN, unlike the real metal; the moments lower that metal by about 40 meV per Sc atom), bcc Nb and fcc Al.", "Our list of phases has no other structure of this formula, so none was compared.", "r²SCAN can give a metal moments that are too large, or that the real one lacks, and can choose the wrong order."], "caution": "Some of these results are doubtful; see the notes after them.", "structure": {"cell": {"a": 4.782, "b": 6.815, "c": 14.438}, "sites": [["Sc", "4g", 0, 0.2521, 0], ["Sc", "8l", 0, 0.2484, 0.3324], ["Nb", "2b", 0, 0.5, 0.5], ["Al", "2c", 0.5, 0.5, 0], ["Al", "4i", 0, 0, 0.1583], ["Al", "4j", 0.5, 0, 0.3336]], "relaxed_in": "r²SCAN", "before_relaxation": {"source": "a calculated one from the Alexandria database", "space_group": "Immm", "cell": {"a": 4.807, "b": 6.779, "c": 14.466}, "sites": [["Sc", "4g", 0, 0.2499, 0], ["Sc", "8l", 0, 0.2503, 0.3333], ["Nb", "2b", 0, 0.5, 0.5], ["Al", "2c", 0.5, 0.5, 0], ["Al", "4i", 0, 0, 0.1592], ["Al", "4j", 0.5, 0, 0.3333]]}}, "values": {"formation_energy_eV_per_atom": -0.397, "energy_above_hull_meV_per_atom": 27, "cohesive_energy_eV_per_atom": 4.44, "band_gap_eV": 0.0, "states_at_fermi_level_per_eV_per_atom": 0.58, "unenhanced_sommerfeld_coefficient_mJ_per_K2_per_mol_of_atoms": 1.36, "density_g_per_cm3": 3.51, "volume_Å3_per_atom": 19.61, "magnetic_order": "antiferromagnetic", "kind_of_order_is_decided_in_this_method": false, "net_moment_μB_per_formula_unit": 0.0, "dimensions_of_bonding": 3, "is_polar": false, "nearest_neighbours_Å": {"Sc–Al": 2.86, "Sc–Nb": 2.94}, "neighbours": {"Sc1": "6 Al (2 at 2.86, 2 at 2.93 and 2 at 2.94 Å), 2 Nb at 2.94 Å and 6 Sc (1 at 3.38, 4 at 3.40 and 1 at 3.44 Å)", "Sc2": "7 Al (2 at 2.93, 4 at 2.95 and 1 at 3.03 Å), 1 Nb at 2.97 Å and 6 Sc at 3.37 to 3.43 Å", "Nb": "8 Sc (4 at 2.94 and 4 at 2.97 Å) and 6 Al (4 at 3.31 and 2 at 3.41 Å)", "Al1": "8 Sc (4 at 2.93 and 4 at 2.95 Å), 4 Al at 3.39 Å and 2 Nb at 3.41 Å", "Al2": "8 Sc (2 at 2.86, 4 at 2.95 and 2 at 3.03 Å) and 2 Nb at 3.31 Å", "Al3": "8 Sc (4 at 2.93, 2 at 2.94 and 2 at 2.95 Å) [cube]"}, "lowest_mixture_of_other_formulas": [{"formula": "ScAl", "space_group": "Pbam", "share_of_atoms": 0.5, "formation_energy_eV_per_atom": -0.479, "structure_is_from": "OQMD"}, {"formula": "Sc2Al", "space_group": "P6_3/mmc", "share_of_atoms": 0.375, "formation_energy_eV_per_atom": -0.376, "structure_is_from": "the Materials Project"}, {"formula": "Nb2Al", "space_group": "P4_2/mnm", "share_of_atoms": 0.125, "formation_energy_eV_per_atom": -0.349, "structure_is_from": "the Materials Project"}], "energy_above_that_mixture_meV_per_atom": 27}, "notes_on_the_results": {"notes": ["The relaxed crystal is itself among the listed phases, one from Alexandria.", "The magnetic order is undecided, since the lowest states are too close to rank with confidence."]}, "run_times": {"relaxation_and_ground_state": ["The learned potential PET-MAD, first guess at the structure, which DFT may not use (12 atoms): 12 s on 4 vCPUs (AMD EPYC).", "r²SCAN single point, 3 runs (12 atoms): from 9 s (192 k-points, light settings) to 21 s (48 k-points, spin-polarised) on 4 vCPUs, summing to 47 s.", "r²SCAN single point, 9 runs (spin-polarised): from 11 s (12 atoms, 192 k-points, light settings) to 2.1 min (48 atoms, 60 k-points, light settings) on 16 vCPUs (AMD EPYC), summing to 5.2 min.", "r²SCAN single point (24 atoms, 120 k-points, spin-polarised, light settings): 3 s on one H100 GPU.", "r²SCAN relaxation, 2 runs (spin-polarised): 20 s (12 atoms, 160 k-points, 5 steps) and 80 s (24 atoms, 240 k-points, 4 steps) on 16 vCPUs (AMD EPYC).", "r²SCAN single point with band energies (24 atoms, 240 k-points, bands at 168 k-points, spin-polarised): 67 s on 16 vCPUs (AMD EPYC).", "Together these used 2.2 vCPU-hours and 3 s of an H100."]}}